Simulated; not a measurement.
{"material": "KNbO₃/K₀.₅Na₀.₅Ta₀.₅Sb₀.₅O₃ on K₀.₅Na₀.₅Ta₀.₅Sb₀.₅O₃(001)", "family": "junctions of perovskite oxides", "design": {"substrate": "K0.5Na0.5Ta0.5Sb0.5O3", "face": "001", "first": "KNbO3", "second": "K0.5Na0.5Ta0.5Sb0.5O3"}, "junction": "KNbO₃/K₀.₅Na₀.₅Ta₀.₅Sb₀.₅O₃ on K₀.₅Na₀.₅Ta₀.₅Sb₀.₅O₃(001)", "structure": "perovskite", "substrate": "K₀.₅Na₀.₅Ta₀.₅Sb₀.₅O₃", "face": "(001)", "method": {"program": "dft", "version": "0.2.0 for most permittivities and relaxations of superlattices", "settings": "PAW at 520 eV. Each layer is relaxed in r²SCAN as a strained bulk crystal. Its band edges are those of a dielectric-dependent hybrid, which is PBE0 with its share of exact exchange set once to the inverse of the layer's electronic permittivity in r²SCAN. r²SCAN adds the shifts from a finer k-mesh and from spin–orbit coupling. The potentials at the atoms of an r²SCAN superlattice line up the two layers, whose middles are held while the interfaces relax, and the barriers are the mean of its two interfaces'."}, "check_against_measurements": {"summary": "The barrier for holes was compared with five measured junctions (Schafranek et al., 2011; Treske et al., 2015; Baniecki et al., 2017; Kim et al., 2019; Hoffmann et al., 2026), which are too few for a verdict. Two of the five are photoemission values that their authors think 0.3 and 0.4 eV too small, and two more junctions were left out since laboratories disagree. Its mean error was 0.58 eV in a value, more than the measured values' mean size of 0.34 eV, and 0.43 eV in a change between two junctions, which beats predicting no change (0.73 eV) only through one of the five. Two barriers calculated as 1.1 eV were measured as 0.16 and 0.30 eV, and one calculated as −0.54 eV as 0.15 eV. HSE06, which hadn't been chosen beforehand, did better on the same five, with 0.37 eV in a value and 0.16 eV in a change. The barrier for electrons did worse than predicting no change, with a mean error of 1.2 eV on six junctions, whose values were derived from valence offsets and gaps, or from tunnelling fits that their authors call underestimates (Kim et al., 2017 and 2019; Cho et al., 2021). Alloys and the gaps are unchecked.", "properties": {"barrier for holes": {"bar": "missed, with too few cases, an error in a change of 0.43 eV, against a bar of 0.35 and 0.73 for predicting no change, and an error in a value of 0.58 eV, against a bar of 0.17", "least_change_taken_as_resolved": "0.75 eV"}}, "failed": {"barrier for electrons": "an error in a change of 0.83 eV, against a bar of 0.13 and 0.27 for predicting no change"}}, "warnings": "An alloy is one small ordered cell, the interfaces are undoped, and the atoms don't vibrate. Whether a layer could be grown, or would relax its strain, separate or take another structure, is untested. Each bulk layer keeps a centre of inversion, so a ferroelectric is calculated unpolarised. The superlattice's free planes can polarise. In five junctions with a titanate, barring their moves in the plane changed the r²SCAN line-up by up to 0.05 eV. Relaxed in the DFT code's r²SCAN, eleven alloys' lattice constants lay from 0.1% below to 0.8% above the interpolated ones, so an alloy's strains can be out by that much. Two B cations in equal amounts are in rock-salt order, whose gap may be far from a random alloy's. The layers share an AO plane at one interface and a BO₂ plane at the other, and the barriers are the mean of the two. Those planes leave no charge even where the cations' valences differ, so any electron gas is left out.", "definitions": "The barrier for electrons is the second layer's conduction edge less the first's, and that for holes is the first's valence edge less the second's. Of the four methods, the last is the result, and the only one that the check against measurements speaks of. The substrate only sets the lattice in the plane. Strain is positive under tension, against a lattice that in an alloy is interpolated linearly between calculated ones.", "barriers_from_the_first_layer_into_the_second_eV": {"r²SCAN": {"electrons": 1.567, "holes": 0.112}, "HSE06": {"electrons": 1.685, "holes": 0.19}, "dielectric-dependent hybrid": {"electrons": 1.877, "holes": 0.614}, "that hybrid with spin–orbit coupling": {"electrons": 1.903, "holes": 0.623}}, "calculated_alignment": "straddling (type I)", "layers": [{"material": "KNbO₃", "is_an_ordered_model_of_an_alloy": false, "strains_along_the_cell_vectors_in_the_plane_percent": [-1.96, -1.96], "principal_strains_in_the_plane_percent": [-1.96, -1.96], "strain_along_the_growth_percent": 0.78, "mean_bonds_A": {"Nb–O": 1.977}, "mean_B_O_B_angles_degrees": {"in the plane": 179.8, "across the plane": 179.9}, "electronic_permittivity_r2scan": 5.64, "share_of_exact_exchange": 0.177, "orbitals_of_the_edges_r2scan": {"valence": {"O 2p": 0.999}, "conduction": {"Nb 4d": 1.0}}, "gap_eV": {"r²SCAN": 1.996, "HSE06": 2.886, "dielectric-dependent hybrid": 3.013, "that hybrid with spin–orbit coupling": 2.968}, "structure_before_relaxing_A": {"symbols": ["O", "O", "O", "O", "O", "O", "O", "O", "O", "O", "O", "O", "Nb", "Nb", "Nb", "Nb", "K", "K", "K", "K"], "cell": [[5.541, 0.0, 0.0], [0.0, 5.541, 0.0], [0.0, 0.0, 8.087678]], "positions": [[1.246725, 1.523775, -0.202221], [4.017225, 1.246725, 0.202221], [1.523775, 4.294275, -0.202221], [4.294275, 4.017225, 0.202221], [0.277011, 0.0, 2.02192], [2.493489, 2.7705, 2.02192], [1.246725, 1.523775, 4.24606], [4.017225, 1.246725, 3.841619], [1.523775, 4.294275, 4.24606], [4.294275, 4.017225, 3.841619], [-0.277011, 0.0, 6.065759], [3.047511, 2.7705, 6.065759], [0.0, 0.0, 0.0], [2.7705, 2.7705, 0.0], [0.0, 0.0, 4.043839], [2.7705, 2.7705, 4.043839], [2.7705, 0.0, 2.02192], [0.0, 2.7705, 2.02192], [2.7705, 0.0, 6.065759], [0.0, 2.7705, 6.065759]]}, "structure_after_relaxing_A": {"symbols": ["O", "O", "O", "O", "O", "O", "O", "O", "O", "O", "O", "O", "Nb", "Nb", "Nb", "Nb", "K", "K", "K", "K"], "cell": [[5.541, 0.0, 0.0], [0.0, 5.541, 0.0], [0.0, 0.0, 8.054618]], "positions": [[1.383275, 1.387218, 8.053655], [4.153775, 1.383282, 0.000963], [1.387225, 4.157718, 8.053655], [4.157725, 4.153782, 0.000963], [0.001009, 0.000218, 2.013654], [2.769491, 2.770718, 2.013654], [1.383275, 1.387218, 4.028272], [4.153775, 1.383282, 4.026346], [1.387225, 4.157718, 4.028272], [4.157725, 4.153782, 4.026346], [5.539991, -0.000218, 6.040963], [2.771509, 2.770282, 6.040963], [0.0, 0.0, 0.0], [2.7705, 2.7705, 0.0], [0.0, 0.0, 4.027309], [2.7705, 2.7705, 4.027309], [2.770482, 5.2e-05, 2.013654], [1.8e-05, 2.770552, 2.013654], [2.770518, -5.2e-05, 6.040963], [-1.8e-05, 2.770448, 6.040963]]}}, {"material": "K₀.₅Na₀.₅Ta₀.₅Sb₀.₅O₃", "is_an_ordered_model_of_an_alloy": true, "strains_along_the_cell_vectors_in_the_plane_percent": [0.0, 0.0], "principal_strains_in_the_plane_percent": [0.0, 0.0], "strain_along_the_growth_percent": 0.83, "mean_bonds_A": {"Ta–O": 1.972, "Sb–O": 1.967}, "mean_B_O_B_angles_degrees": {"in the plane": 172.4, "across the plane": 172.3}, "electronic_permittivity_r2scan": 4.03, "share_of_exact_exchange": 0.248, "orbitals_of_the_edges_r2scan": {"valence": {"O 2p": 0.999}, "conduction": {"O 2s": 0.199, "O 2p": 0.133, "Ta 6s": 0.008, "Ta 5d": 0.298, "Sb 5s": 0.36}}, "gap_eV": {"r²SCAN": 3.675, "HSE06": 4.761, "dielectric-dependent hybrid": 5.503, "that hybrid with spin–orbit coupling": 5.494}, "structure_before_relaxing_A": {"symbols": ["O", "O", "O", "O", "O", "O", "O", "O", "O", "O", "O", "O", "Ta", "Sb", "Sb", "Ta", "K", "Na", "K", "Na"], "cell": [[5.541, 0.0, 0.0], [0.0, 5.541, 0.0], [0.0, 0.0, 7.837]], "positions": [[1.246725, 1.523775, -0.195904], [4.017225, 1.246725, 0.195904], [1.523775, 4.294275, -0.195904], [4.294275, 4.017225, 0.195904], [0.27708, 0.0, 1.95925], [2.49342, 2.7705, 1.95925], [1.246725, 1.523775, 4.114404], [4.017225, 1.246725, 3.722596], [1.523775, 4.294275, 4.114404], [4.294275, 4.017225, 3.722596], [-0.27708, 0.0, 5.87775], [3.04758, 2.7705, 5.87775], [0.0, 0.0, 0.0], [2.7705, 2.7705, 0.0], [0.0, 0.0, 3.9185], [2.7705, 2.7705, 3.9185], [2.7705, 0.0, 1.95925], [0.0, 2.7705, 1.95925], [2.7705, 0.0, 5.87775], [0.0, 2.7705, 5.87775]]}, "structure_after_relaxing_A": {"symbols": ["O", "O", "O", "O", "O", "O", "O", "O", "O", "O", "O", "O", "Ta", "Sb", "Sb", "Ta", "K", "Na", "K", "Na"], "cell": [[5.541, 0.0, 0.0], [0.0, 5.541, 0.0], [-9e-05, 4.6e-05, 7.902007]], "positions": [[1.299739, 1.476062, 7.772096], [4.097663, 1.329457, 0.002362], [1.443247, 4.211589, 7.899644], [4.241171, 4.064984, 0.129911], [0.073264, 0.108668, 1.976892], [2.655916, 2.701613, 1.974086], [1.294817, 1.470362, 4.08095], [4.100206, 1.327526, 3.945852], [1.440704, 4.21352, 3.956155], [4.246092, 4.070684, 3.821057], [5.467645, -0.108622, 5.925115], [2.884994, 2.839432, 5.927921], [-0.0, -0.0, -0.0], [2.7705, 2.7705, -0.0], [-4.5e-05, 2.3e-05, 3.951003], [2.770455, 2.770523, 3.951003], [2.781362, -0.011554, 1.975465], [0.020482, 2.749379, 1.975528], [2.759548, 0.0116, 5.926542], [-0.020572, 2.791667, 5.926479]]}}], "superlattice": {"thicknesses_A": {"K₀.₅Na₀.₅Ta₀.₅Sb₀.₅O₃": 21.7, "KNbO₃": 26.2}, "atoms_held": [1, 3, 6, 8, 11, 14, 17, 20, 23, 26, 29, 31, 34, 36, 39, 42, 45, 48, 51, 53, 56, 59, 63, 66, 70, 73, 76, 79, 82, 85, 89, 92, 95, 98, 102, 105, 108, 111, 115, 118], "structure_before_relaxing_A": {"symbols": ["O", "O", "O", "O", "O", "O", "O", "O", "O", "O", "O", "O", "O", "O", "O", "O", "O", "O", "O", "O", "O", "O", "O", "O", "O", "O", "O", "O", "O", "O", "O", "O", "O", "Ta", "Ta", "Ta", "Sb", "Sb", "Sb", "Sb", "Sb", "Ta", "Ta", "Ta", "K", "K", "K", "Na", "Na", "Na", "K", "K", "Na", "Na", "Na", "O", "O", "O", "O", "O", "O", "O", "O", "O", "O", "O", "O", "O", "O", "O", "O", "O", "O", "O", "O", "O", "O", "O", "O", "O", "O", "O", "O", "O", "O", "O", "O", "O", "O", "O", "O", "O", "O", "O", "Nb", "Nb", "Nb", "Nb", "Nb", "Nb", "Nb", "Nb", "Nb", "Nb", "Nb", "Nb", "Nb", "K", "K", "K", "K", "K", "K", "K", "K", "K", "K", "K", "K", "K"], "cell": [[5.541, 0.0, 0.0], [0.0, 5.541, 0.0], [-0.000248, 0.000127, 47.908028]], "positions": [[1.299582, 1.476143, 47.778117], [1.299739, 1.476062, 7.772096], [1.299649, 1.476108, 15.674103], [4.097573, 1.329503, 7.904369], [4.097483, 1.329549, 15.806376], [1.44309, 4.21167, 47.905665], [1.443247, 4.211589, 7.899644], [1.443157, 4.211635, 15.801651], [4.241081, 4.06503, 8.031918], [4.240991, 4.065076, 15.933925], [0.073264, 0.108668, 1.976892], [0.073174, 0.108714, 9.878899], [0.073084, 0.10876, 17.780906], [2.655916, 2.701613, 1.974086], [2.655826, 2.701659, 9.876093], [2.655736, 2.701705, 17.7781], [1.294817, 1.470362, 4.08095], [1.294727, 1.470408, 11.982957], [1.294637, 1.470454, 19.884964], [4.100206, 1.327526, 3.945852], [4.100116, 1.327572, 11.847859], [4.100026, 1.327618, 19.749866], [1.440704, 4.21352, 3.956155], [1.440614, 4.213566, 11.858162], [1.440524, 4.213612, 19.760169], [4.246092, 4.070684, 3.821057], [4.246002, 4.07073, 11.723064], [4.245912, 4.070776, 19.625071], [5.467645, 5.432378, 5.925115], [5.467555, 5.432424, 13.827122], [2.884994, 2.839432, 5.927921], [2.884904, 2.839478, 13.829928], [2.884814, 2.839524, 21.731935], [0.0, 0.0, 0.0], [5.54091, 4.6e-05, 7.902007], [5.54082, 9.2e-05, 15.804014], [2.77041, 2.770546, 7.902007], [2.77032, 2.770592, 15.804014], [5.540955, 2.3e-05, 3.951003], [5.540865, 6.9e-05, 11.85301], [5.540775, 0.000115, 19.755017], [2.770455, 2.770523, 3.951003], [2.770365, 2.770569, 11.85301], [2.770275, 2.770615, 19.755017], [2.781362, 5.529446, 1.975465], [2.781272, 5.529492, 9.877472], [2.781182, 5.529538, 17.779479], [0.020482, 2.749379, 1.975528], [0.020392, 2.749425, 9.877535], [0.020302, 2.749471, 17.779542], [2.759548, 0.0116, 5.926542], [2.759458, 0.011646, 13.828549], [5.520428, 2.791667, 5.926479], [5.520338, 2.791713, 13.828486], [5.520248, 2.791759, 21.730493], [1.383028, 1.387345, 23.743211], [1.383028, 1.387345, 31.797829], [1.383028, 1.387344, 39.852447], [4.153528, 1.383408, 23.745137], [4.153528, 1.383408, 31.799755], [4.153528, 1.383409, 39.854373], [4.153775, 1.383282, 0.000963], [1.386978, 4.157845, 23.743211], [1.386978, 4.157845, 31.797829], [1.386978, 4.157845, 39.852447], [4.157477, 4.153908, 23.745137], [4.157477, 4.153908, 31.799755], [4.157477, 4.153908, 39.854373], [4.157725, 4.153782, 0.000963], [0.000761, 0.000345, 25.757828], [0.000761, 0.000345, 33.812446], [0.000761, 0.000345, 41.867064], [2.769244, 2.770845, 25.757828], [2.769244, 2.770845, 33.812446], [2.769244, 2.770845, 41.867064], [1.383028, 1.387344, 27.772446], [1.383028, 1.387344, 35.827064], [1.383028, 1.387345, 43.881682], [4.153528, 1.383408, 27.77052], [4.153528, 1.383408, 35.825138], [4.153528, 1.383408, 43.879756], [1.386978, 4.157845, 27.772446], [1.386978, 4.157845, 35.827064], [1.386978, 4.157845, 43.881682], [4.157477, 4.153909, 27.77052], [4.157477, 4.153909, 35.825138], [4.157478, 4.153908, 43.879756], [5.539744, 5.540909, 21.730519], [5.539744, 5.540908, 29.785137], [5.539744, 5.540908, 37.839755], [5.539744, 5.540908, 45.894373], [2.771262, 2.770408, 29.785137], [2.771262, 2.770409, 37.839755], [2.771262, 2.770409, 45.894373], [5.540753, 0.000127, 23.744174], [5.540753, 0.000127, 31.798792], [5.540752, 0.000127, 39.85341], [2.770252, 2.770626, 23.744174], [2.770253, 2.770626, 31.798792], [2.770252, 2.770627, 39.85341], [2.7705, 2.7705, 0.0], [5.540753, 0.000127, 27.771483], [5.540753, 0.000127, 35.826101], [5.540752, 0.000127, 43.880719], [2.770252, 2.770627, 27.771483], [2.770253, 2.770626, 35.826101], [2.770252, 2.770627, 43.880719], [2.770235, 0.000179, 25.757828], [2.770235, 0.000179, 33.812446], [2.770234, 0.000179, 41.867064], [5.540771, 2.770679, 25.757828], [5.540771, 2.770679, 33.812446], [5.540771, 2.770679, 41.867064], [2.770271, 7.5e-05, 21.730519], [2.770271, 5.541075, 29.785137], [2.770271, 5.541075, 37.839755], [2.770271, 5.541075, 45.894373], [5.540734, 2.770575, 29.785137], [5.540734, 2.770574, 37.839755], [5.540734, 2.770575, 45.894373]]}, "structure_after_relaxing_A": {"symbols": ["O", "O", "O", "O", "O", "O", "O", "O", "O", "O", "O", "O", "O", "O", "O", "O", "O", "O", "O", "O", "O", "O", "O", "O", "O", "O", "O", "O", "O", "O", "O", "O", "O", "Ta", "Ta", "Ta", "Sb", "Sb", "Sb", "Sb", "Sb", "Ta", "Ta", "Ta", "K", "K", "K", "Na", "Na", "Na", "K", "K", "Na", "Na", "Na", "O", "O", "O", "O", "O", "O", "O", "O", "O", "O", "O", "O", "O", "O", "O", "O", "O", "O", "O", "O", "O", "O", "O", "O", "O", "O", "O", "O", "O", "O", "O", "O", "O", "O", "O", "O", "O", "O", "O", "Nb", "Nb", "Nb", "Nb", "Nb", "Nb", "Nb", "Nb", "Nb", "Nb", "Nb", "Nb", "Nb", "K", "K", "K", "K", "K", "K", "K", "K", "K", "K", "K", "K", "K"], "cell": [[5.541, 0.0, 0.0], [0.0, 5.541, 0.0], [-0.000248, 0.000127, 47.908028]], "positions": [[1.397187, 1.382663, 47.859427], [1.299739, 1.476062, 7.772096], [1.299364, 1.476621, 15.690476], [4.097573, 1.329503, 7.904369], [4.098191, 1.327088, 15.805825], [1.375429, 4.140637, 47.907225], [1.443247, 4.211589, 7.899644], [1.446723, 4.213697, 15.804634], [4.241081, 4.06503, 8.031918], [4.244913, 4.062677, 15.922324], [0.041543, 0.069395, 1.97399], [0.073174, 0.108714, 9.878899], [0.054486, 0.086783, 17.790303], [2.712627, 2.730638, 1.983432], [2.655826, 2.701659, 9.876093], [2.682635, 2.715455, 17.776066], [1.290599, 1.476548, 4.050394], [1.294727, 1.470408, 11.982957], [1.287162, 1.481481, 19.853283], [4.092084, 1.318971, 3.951768], [4.100116, 1.327572, 11.847859], [4.091384, 1.324245, 19.76981], [1.449784, 4.214863, 3.952237], [1.440614, 4.213566, 11.858162], [1.449452, 4.222965, 19.768686], [4.253394, 4.058807, 3.852845], [4.246002, 4.07073, 11.723064], [4.251652, 4.064329, 19.68411], [5.478011, 5.441876, 5.921904], [5.467555, 5.432424, 13.827122], [2.873993, 2.833594, 5.938943], [2.884904, 2.839478, 13.829928], [2.819535, 2.804889, 21.746325], [0.000956, -0.003707, -0.038204], [5.54091, 4.6e-05, 7.902007], [5.539903, -0.00252, 15.807479], [2.77041, 2.770546, 7.902007], [2.772528, 2.770733, 15.803508], [5.540966, -0.00322, 3.941896], [5.540865, 6.9e-05, 11.85301], [5.541507, 0.002788, 19.771279], [2.775555, 2.771349, 3.970898], [2.770365, 2.770569, 11.85301], [2.766642, 2.769798, 19.756664], [2.776366, 5.533984, 1.963238], [2.781272, 5.529492, 9.877472], [2.780763, 5.531591, 17.785711], [0.008745, 2.747719, 1.983741], [0.020392, 2.749425, 9.877535], [0.016925, 2.753225, 17.780678], [2.759812, 0.010696, 5.928463], [2.759458, 0.011646, 13.828549], [5.525224, 2.78853, 5.931719], [5.520338, 2.791713, 13.828486], [5.530254, 2.780732, 21.740615], [1.378677, 1.396874, 23.699433], [1.383028, 1.387345, 31.797829], [1.381179, 1.381373, 39.85004], [4.165996, 1.399599, 23.733456], [4.153528, 1.383408, 31.799755], [4.159411, 1.381811, 39.852568], [4.170436, 1.408236, -0.002137], [1.380021, 4.148783, 23.737544], [1.386978, 4.157845, 31.797829], [1.380694, 4.159626, 39.851975], [4.151411, 4.158841, 23.77247], [4.157477, 4.153908, 31.799755], [4.158987, 4.160088, 39.854449], [4.153688, 4.153259, 0.036685], [0.011466, 0.011326, 25.740834], [0.000761, 0.000345, 33.812446], [0.002527, 0.003679, 41.878562], [2.761293, 2.758174, 25.764174], [2.769244, 2.770845, 33.812446], [2.767006, 2.768196, 41.847133], [1.384061, 1.383412, 27.776563], [1.383028, 1.387344, 35.827064], [1.383709, 1.386088, 43.886032], [4.157538, 1.383423, 27.768642], [4.153528, 1.383408, 35.825138], [4.154572, 1.385242, 43.87637], [1.384191, 4.157325, 27.767929], [1.386978, 4.157845, 35.827064], [1.384689, 4.157288, 43.876094], [4.157471, 4.157269, 27.76011], [4.157477, 4.153909, 35.825138], [4.155291, 4.156443, 43.865868], [5.506476, 5.485021, 21.747213], [5.538711, 5.53901, 29.780589], [5.539744, 5.540908, 37.839755], [5.525742, 5.528817, 45.910571], [2.772783, 2.772296, 29.785936], [2.771262, 2.770409, 37.839755], [2.781638, 2.78513, 45.873244], [5.536776, -0.004458, 23.749751], [5.540753, 0.000127, 31.798792], [5.5407, 0.000527, 39.818562], [2.770625, 2.770658, 23.729038], [2.770253, 2.770626, 31.798792], [2.769939, 2.77062, 39.883009], [2.766469, 2.761786, 0.024975], [5.541387, 0.000844, 27.779452], [5.540753, 0.000127, 35.826101], [5.539923, -0.001068, 43.830137], [2.769713, 2.769915, 27.757313], [2.770253, 2.770626, 35.826101], [2.770904, 2.770893, 43.924178], [2.770311, -0.000202, 25.752846], [2.770235, 0.000179, 33.812446], [2.769898, 0.000293, 41.863432], [5.540455, 2.770796, 25.750267], [5.540771, 2.770679, 33.812446], [5.540512, 2.770787, 41.863606], [2.764393, 0.00514, 21.765427], [2.770484, 5.540856, 29.7833], [2.770271, 5.541075, 37.839755], [2.769704, 5.54012, 45.885339], [5.54084, 2.770668, 29.783106], [5.540734, 2.770574, 37.839755], [5.540855, 2.769183, 45.887982]]}}, "run_times": ["r²SCAN relaxation of a strained layer in the DFT code, 4 runs (20 atoms): 22 to 60 s each on 16 vCPUs (Intel Xeon).", "r²SCAN bands and permittivity of a strained layer in the DFT code, 2 runs (20 atoms): 46 to 188 s each on 16 vCPUs (AMD EPYC, Intel Xeon).", "r²SCAN, HSE06, dielectric-dependent hybrid and spin–orbit levels of a strained layer in the DFT code, 2 runs (20 atoms): 73 to 167 s each on 16 vCPUs (AMD EPYC, Intel Xeon).", "r²SCAN relaxation of the superlattice (120 atoms): 342 s on 16 vCPUs (Intel Xeon)."]}